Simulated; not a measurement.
{"formula": "Rb2TlFeO4", "space_group": "I-4", "property": "effective masses", "method": {"name": "r²SCAN+U without spin–orbit coupling or phonons, as the bare bands' conductivity masses, averaged over each edge's carriers at 300 K", "program": "The DFT code and BoltzTraP2 26.3.1"}, "notes": ["A carrier's mass is the harmonic mean over directions.", "The distance to the next band is the least at one k-point, among the states within 0.1 eV of the edge.", "The moments are held in their order, which a real crystal may have lost at 300 K. Another order, even of nearly the same energy, can halve or double a heavy mass.", "These masses can depend strongly on the U, and with the same U two codes differed by a quarter in one of our tests. Real carriers in such a crystal may hop as small polarons, which are left out.", "The remaining notes are on the crystal's structure and ground state.", "In our tests on oxides, the gap in r²SCAN with a U missed measured ones by 0.5 eV on average, and was about as often too wide as too narrow.", "r²SCAN+U can choose the wrong magnetic order, or give one to a crystal that really has none."], "caution": "Some of these results are doubtful; see the notes after them.", "structure": {"cell": {"a": 6.137, "c": 7.887}, "sites": [["Rb", "2a", 0, 0, 0], ["Rb", "2c", 0, 0.5, 0.25], ["Tl", "2b", 0, 0, 0.5], ["Fe", "2d", 0, 0.5, 0.75], ["O", "8g", 0.1401, 0.275, 0.6295]], "relaxed_in": "r²SCAN+U (U = 2.5 eV on Fe)", "starting_structure": "a calculated one from the Alexandria database"}, "values": {"electron_mass_mₑ": 0.67, "electron_masses_by_direction_mₑ": {"in the ab plane": 0.58, "along c": 0.92}, "electron_density_of_states_mass_mₑ": 0.65, "effective_density_of_conduction_states_at_300_K_per_cm3": 1.3e+19, "distance_to_the_next_conduction_band_of_its_spin_eV": 0.94, "hole_mass_mₑ": 20, "hole_masses_by_direction_mₑ": {"in the ab plane": 17, "along c": 35}, "hole_density_of_states_mass_mₑ": 15, "effective_density_of_valence_states_at_300_K_per_cm3": 1.4e+21, "distance_to_the_next_valence_band_of_its_spin_eV": 0.26}, "ground_state": {"method": "r²SCAN+U", "program": "dft", "energy_above_hull_meV_per_atom": 54, "magnetic_order": "antiferromagnetic"}, "notes_on_the_results": {"notes": ["The magnetic cell is twice as large as the crystal's primitive cell. That folds the bands, so the next band can be the same one, brought from another wavevector."], "on_the_method": {"known_error": "We have no test on magnets or on bands as narrow as its holes', whose masses depend strongly on the functional and the U, and whose real carriers often hop as small polarons."}}, "run_times": {"this_property": ["r²SCAN+U single point with band energies, 5 runs (16 atoms, 144 k-points, spin-polarised): from 20 s (bands at 35 k-points) to 69 s (bands at 320 k-points) on 16 vCPUs (AMD EPYC), summing to 3.6 min.", "BoltzTraP2, band interpolation and Boltzmann transport (16 atoms, 8 bands, 202 irreducible k-points): 4 s on 4 vCPUs (Intel Xeon).", "Together these used 58 vCPU-minutes."]}}